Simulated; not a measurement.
{"formula": "AgCuIn2S4", "space_group": "I-4", "property": "surface energy and band edges", "of": {"face": "(1 0 1)", "terminations": ["Ag, with S at 0.68 Å beneath it as cut", "S, with In at 0.72 Å beneath it as cut"]}, "method": {"name": "r²SCAN on a slab, with HSE06 for the band edges that are marked so", "program": "dft", "known_error": "In our tests on ten faces, ionisation energies were on average 0.4 eV off in HSE06 and 0.8 in r²SCAN, and up to 1.1 and 1.7 too low (MgO), and seven faces' affinities 0.3 and 0.4 eV off on average, and up to 0.9 and 1.2; the surface energy is untested."}, "notes": ["The cut breaks 5.6 Ag–S (2.54 Å), 2.8 Cu–S (2.32 Å) and 2.8 In–S (2.50 Å) bonds per nm², for the two new faces together.", "The slab's two sides differ, so its energy and stress are their means, and any pair of numbers is in the order of the terminations.", "The slab is bare and stoichiometric. A learned potential (PET-OMat) chose its cut and starting positions, from which r²SCAN relaxed it, with its middle held. A reconstruction may have been missed.", "The remaining notes are on the crystal's structure and ground state.", "r²SCAN puts Cu's and Ag's filled d levels too high, so such a compound's gap is typically 0.6 to 1.1 eV too narrow, and can close."], "structure": {"cell": {"a": 5.671, "c": 11.362}, "sites": [["Ag", "2a", 0, 0, 0], ["Cu", "2c", 0, 0.5, 0.25], ["In", "2b", 0, 0, 0.5], ["In", "2d", 0, 0.5, 0.75], ["S", "8g", 0.2318, 0.2588, 0.3668]], "relaxed_in": "r²SCAN", "starting_structure": "a calculated one from the Materials Project", "slab": {"atoms": 32, "thickness_A": 20.3, "surface_cell": {"a": 5.67, "b": 6.95, "gamma": 114.1}}}, "values": {"mean_surface_energy_J_per_m2": 0.47, "ionisation_energy_eV": [5.34, 5.53], "electron_affinity_eV": [4.9, 5.09], "ionisation_energy_hse06_eV": [5.94, 6.13], "electron_affinity_hse06_eV": [4.69, 4.88], "mean_tensile_surface_stress_averaged_over_directions_N_per_m": -0.1, "outer_atoms_move_out_from_slab_middle_A": [{"Ag": -0.84}, {"S": -0.13}]}, "ground_state": {"method": "r²SCAN", "program": "dft", "energy_above_hull_meV_per_atom": 6, "magnetic_order": "none"}, "notes_on_the_results": {"notes": ["Another cut of this face gives 0.46 J/m², as the mean of its two sides."]}, "run_times": {"this_property": ["The learned potential PET-OMat, first guess at the structure, which DFT may not use (8 atoms): 9 s on 4 vCPUs (AMD EPYC).", "The learned potential PET-OMat, screening and relaxations of candidate slabs, 4 runs (at most 128 atoms): from 62 s (1 face) to 7.6 min (14 faces) on 16 vCPUs, summing to 12 min.", "r²SCAN single point, 21 runs: from 16 s (48 atoms, 3 k-points, cell with vacuum) to 8.2 min (96 atoms, 28 k-points, cell with vacuum) on 16 vCPUs (AMD EPYC), summing to 35 min.", "r²SCAN single point, 8 runs: from 22 s (8 atoms, 170 k-points) to 68 s (16 atoms, 132 k-points) on 4 vCPUs (AMD EPYC), summing to 5.0 min.", "r²SCAN relaxation in a fixed cell, 8 runs (cell with vacuum): from 29 s (24 atoms, 16 k-points, 5 steps) to 2.4 min (72 atoms, 8 k-points, 5 steps) on 16 vCPUs (AMD EPYC), summing to 8.0 min.", "r²SCAN single point with band energies, 4 runs (cell with vacuum): from 82 s (32 atoms, 25 k-points, bands at 29 k-points) to 3.7 min (72 atoms, 10 k-points, bands at 22 k-points) on 16 vCPUs (AMD EPYC), summing to 8.1 min.", "r²SCAN single point with band energies, 2 runs (8 atoms, bands at 1 k-point): 10 s (75 k-points) and 12 s (5×5×5 k-mesh) on 4 vCPUs (AMD EPYC).", "HSE06 single point (8 atoms, 75 k-points): 12 s on 16 vCPUs (AMD EPYC).", "HSE06 single point, 4 runs (cell with vacuum): from 9.6 min to 13 min (both of those: 24 atoms, 9 k-points) on 16 vCPUs (AMD EPYC), summing to 44 min.", "Together these used 29 vCPU-hours.", "These runs were for 6 cuts of its faces together."]}}